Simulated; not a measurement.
{"series": "Films of CaAu2 (space group Imma) with diffuse faces", "what_changes": "the face and the current's direction", "about": "These values are gathered from the members' own records, and the series may have further members that aren't given here. A pair of members is compared in the methods that have both. The methods disagree on it if two put it in opposite orders, each by more than any stated margin, and it's otherwise too close to tell if one is within that margin. Signs are counted likewise. A percentage is null where the mean size is within the margin. Agreement between methods doesn't show that they're right.", "quantities": [{"quantity": "the resistivity at 10 nm and 295 K, in µΩ cm", "methods_and_checks": ["Plane-wave PAW DFT, on perfect crystals, each at its functional's own 0 K lattice. Each film or square line is a flawless single crystal at 295 K, with the bulk's bands, and with walls that are assumed to scatter every electron diffusely. Grain boundaries, liners, surface states and confinement are left out, so the narrowest widths only show that model's limit. It's solved in the relaxation-time approximation, in which each state takes the transport time of the nearest patch of the Fermi surface in the bulk's full Boltzmann solution for scattering by phonons. A mean is over 192 evenly spread orientations, as for long grains in series. This model passed its lab check on elemental metals' films. With diffuse faces the main method differed from 16 measured rises in resistivity of thin single-crystal films, of 6 elemental metals and nearly all from one laboratory, by 39% on average (12 too low), where our limit for passing is 50%, and gave about half of the one magnet's. It differed from 12 less certain values by a factor of 1.5 on average. An earlier study of this model missed a stricter limit on more films. Lines are unchecked. No compound has a firm check. The indices count a conventional cell whose a, b and c are 4.60, 7.08 and 8.25 Å."], "members": [{"member": "(001), with the current along [100]", "r²SCAN": 15.8, "PBEsol": 14.0, "RPBE": 18.2, "r²SCAN with spin–orbit coupling": 16.3}, {"member": "(001), with the current at right angles to [100]", "r²SCAN": 26.3, "PBEsol": 22.8, "RPBE": 33.4, "r²SCAN with spin–orbit coupling": 27.7}, {"member": "(100), with the current along [010]", "r²SCAN": 24.5, "PBEsol": 21.1, "RPBE": 31.7, "r²SCAN with spin–orbit coupling": 25.5}, {"member": "(100), with the current at right angles to [010]", "r²SCAN": 20.1, "PBEsol": 19.1, "RPBE": 22.9, "r²SCAN with spin–orbit coupling": 21.0}, {"member": "(010), with the current along [100]", "r²SCAN": 13.4, "PBEsol": 11.9, "RPBE": 15.6, "r²SCAN with spin–orbit coupling": 13.8}, {"member": "(010), with the current at right angles to [100]", "r²SCAN": 18.2, "PBEsol": 17.5, "RPBE": 20.4, "r²SCAN with spin–orbit coupling": 19.0}, {"member": "(110), with the current along [1-11]", "r²SCAN": 24.1, "PBEsol": 22.2, "RPBE": 28.1, "r²SCAN with spin–orbit coupling": 25.3}, {"member": "(110), with the current at right angles to [1-11]", "r²SCAN": 24.0, "PBEsol": 22.1, "RPBE": 27.7, "r²SCAN with spin–orbit coupling": 25.1}, {"member": "(101), with the current along [11-1]", "r²SCAN": 21.6, "PBEsol": 19.8, "RPBE": 25.8, "r²SCAN with spin–orbit coupling": 22.6}, {"member": "(101), with the current at right angles to [11-1]", "r²SCAN": 23.4, "PBEsol": 21.0, "RPBE": 28.7, "r²SCAN with spin–orbit coupling": 24.5}, {"member": "(011), with the current along [100]", "r²SCAN": 14.5, "PBEsol": 12.8, "RPBE": 16.8, "r²SCAN with spin–orbit coupling": 15.0}, {"member": "(011), with the current at right angles to [100]", "r²SCAN": 24.2, "PBEsol": 21.8, "RPBE": 28.7, "r²SCAN with spin–orbit coupling": 25.4}, {"member": "(111), with the current along [1-10]", "r²SCAN": 26.9, "PBEsol": 23.7, "RPBE": 32.3, "r²SCAN with spin–orbit coupling": 28.2}, {"member": "(111), with the current at right angles to [1-10]", "r²SCAN": 19.4, "PBEsol": 18.4, "RPBE": 22.2, "r²SCAN with spin–orbit coupling": 20.4}], "agreement": {"margin": 0.2, "all methods": {"on_each_member's_sign": {"agree": 14, "disagree": 0}, "on_each_pair's_order": {"agree": 80, "disagree": 8, "too_close_to_tell": 3}}, "PBEsol against r²SCAN": {"on_each_member's_sign": {"agree": 14, "disagree": 0}, "on_each_pair's_order": {"agree": 84, "disagree": 3, "too_close_to_tell": 4}, "mean_difference": -2.01, "mean_absolute_difference_as_percent_of_the_mean_size": 9.5, "mean_absolute_difference_in_changes_between_members_as_percent_of_their_mean_size": 20.1}, "RPBE against r²SCAN": {"on_each_member's_sign": {"agree": 14, "disagree": 0}, "on_each_pair's_order": {"agree": 84, "disagree": 3, "too_close_to_tell": 4}, "mean_difference": 4.01, "mean_absolute_difference_as_percent_of_the_mean_size": 18.9, "mean_absolute_difference_in_changes_between_members_as_percent_of_their_mean_size": 38.9}, "r²SCAN with spin–orbit coupling against r²SCAN": {"on_each_member's_sign": {"agree": 14, "disagree": 0}, "on_each_pair's_order": {"agree": 86, "disagree": 0, "too_close_to_tell": 5}, "mean_difference": 0.957, "mean_absolute_difference_as_percent_of_the_mean_size": 4.5, "mean_absolute_difference_in_changes_between_members_as_percent_of_their_mean_size": 7.0}}}]}